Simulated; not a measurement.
{"formula": "In2ZrF6", "space_group": "P-3m1", "property": "effective masses", "method": {"name": "r²SCAN without spin–orbit coupling or phonons, as the bare bands' conductivity masses, averaged over each edge's carriers at 300 K", "program": "The DFT code and BoltzTraP2 26.3.1", "known_error": "In our tests against HSE06 with spin–orbit coupling, r²SCAN's mean masses were 8% off for the electrons of 12 semiconductors and 13% off for the holes of nine, which were mostly too light."}, "notes": ["A carrier's mass is the harmonic mean over directions.", "The distance to the next band is the least at one k-point, among the states within 0.1 eV of the edge.", "The remaining notes are on the crystal's structure and ground state.", "The gap of a halide in r²SCAN is typically 25 to 35% too narrow, by our tests."], "caution": "The crystal's structure or ground state is in some doubt; see the notes after the results.", "structure": {"cell": {"a": 5.794, "c": 6.579}, "sites": [["In", "2d", "1/3", "2/3", 0.5861], ["Zr", "1a", 0, 0, 0], ["F", "6i", 0.1629, 0.8371, 0.8209]], "relaxed_in": "r²SCAN", "starting_structure": "a calculated one from the Open Quantum Materials Database"}, "values": {"electron_mass_mₑ": 0.69, "electron_masses_by_direction_mₑ": {"in the ab plane": 0.54, "along c": 1.6}, "electron_density_of_states_mass_mₑ": 1.2, "effective_density_of_conduction_states_at_300_K_per_cm3": 3.2e+19, "conduction_bottom_at": "K", "distance_to_the_next_conduction_band_eV": 1.43, "hole_mass_mₑ": 0.35, "hole_masses_by_direction_mₑ": {"in the ab plane": 0.24, "along c": 4.9}, "hole_density_of_states_mass_mₑ": 0.6, "effective_density_of_valence_states_at_300_K_per_cm3": 1.2e+19, "valence_top_at": "Γ", "distance_to_the_next_valence_band_eV": "over 3"}, "ground_state": {"method": "r²SCAN", "program": "dft", "energy_above_hull_meV_per_atom": 31, "magnetic_order": "none"}, "notes_on_the_results": {"notes": ["Holes, whose edge lies at Γ: 0.24 mₑ in the ab plane and 4.93 along c, with a harmonic mean of 0.35. Their density-of-states mass, with all bands and valleys, is 0.60 mₑ. At the edge's own wavevector, the next band lies 3.65 eV lower. Among the states within 0.1 eV of the edge, that vertical distance falls to about 3.16 eV.", "The remaining notes are on the crystal's structure and ground state.", "The crystal's relaxation moved far from the starting structure."]}, "run_times": {"this_property": ["r²SCAN single point with band energies, 2 runs (9 atoms, 4×4×4 k-mesh): 7 s (bands at 42 k-points) and 8 s (bands at 15 k-points) on 4 vCPUs (Intel Xeon).", "r²SCAN single point with band energies, 4 runs (9 atoms, 4×4×4 k-mesh): from 5 s (bands at 166 k-points) to 8 s (bands at 320 k-points) on 16 vCPUs, summing to 27 s.", "BoltzTraP2, band interpolation and Boltzmann transport (9 atoms, 2 bands, 339 irreducible k-points): 23 s on 4 vCPUs (Intel Xeon).", "Together these used 9.7 vCPU-minutes."]}}